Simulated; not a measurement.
{"formula": "K2SO4", "space_group": "Pnma", "property": "the optical frequencies, with the atoms that move in each", "method": {"name": "lattice dynamics at Γ, starting from the crystal as relaxed in BLYP", "program": "our DFT code", "run_in": "BLYP", "as_run": ["Our DFT code calculated the vibrations at Γ by perturbation theory in BLYP, for the relaxed crystal."], "in_general": "The harmonic frequencies at the zone centre of the primitive cell are calculated in the ground state's own method and magnetic order, for a metal or an insulator. They leave out the longitudinal shift, anharmonicity and the rest of the zone, so they can't show that a crystal is stable. Against 15 or more crystals' measurements, r²SCAN's and HSE06's highest frequency was typically 2 or 3% off, more if soft. Our DFT code gives the force constants, or VASP the forces on displaced atoms, from which our own scripts take them. The scripts impose the crystal's symmetry and the acoustic sum rule, and find the modes."}, "notes": ["Our DFT code calculated the vibrations at Γ by perturbation theory in BLYP, for the relaxed crystal."], "caution": "Some of these results are doubtful; see the notes after them.", "structure": {"cell": {"a": 7.679, "b": 5.984, "c": 10.382}, "sites": [["K", "4c", -0.0042, 0.25, 0.2049], ["K", "4c", 0.3217, 0.25, 0.9215], ["S", "4c", 0.2738, 0.25, 0.5858], ["O", "4c", 0.1863, 0.25, 0.455], ["O", "4c", 0.4673, 0.25, 0.5702], ["O", "8d", 0.2175, 0.0441, 0.6586]], "relaxed_in": "BLYP", "starting_structure": "a measured one from the Crystallography Open Database"}, "values": {"lowest_optical_vibration_at_Γ_in_cm⁻¹": -19, "highest_vibration_at_Γ_without_the_longitudinal_shift_in_cm⁻¹": 1087}, "notes_on_the_results": {"notes": ["Optical vibrations at Γ in cm⁻¹, each with the element that has the largest share of its kinetic energy: 19i (69% O), 35 (64% O), 43 (86% O), 46 (92% O), 57 (59% O), 62 (67% O), 64 (41% K), 70 (66% O), 73 (65% K), 73 (80% O), 74 (89% O), 81 (74% K), 83 (82% O), 83 (72% K), 87 (55% O), 88 (43% O), 90 (57% K), 94 (91% K), 94 (70% O), 95 (92% K), 100 (64% K), 100 (52% K), 101 (65% K), 102 (45% K), 102 (66% K), 104 (61% O), 108 (61% K), 110 (61% K), 112 (59% K), 116 (43% O), 117 (72% K), 119 (76% K), 119 (61% K), 121 (72% O), 124 (58% K), 127 (57% O), 127 (71% K), 130 (61% K), 135 (72% K), 135 (67% K), 136 (59% K), 144 (63% K), 146 (40% K), 155 (99% K), 166 (92% K), 412 (100% O), 413 (100% O), 413 (100% O), 415 (100% O), 419 (100% O), 419 (100% O), 421 (100% O), 421 (100% O), 570 (78% O), 571 (78% O), 571 (78% O), 572 (79% O), 573 (80% O), 573 (77% O), 574 (78% O), 575 (79% O), 577 (82% O), 577 (78% O), 579 (80% O), 584 (81% O), 898 (99% O), 898 (99% O), 899 (99% O), 900 (99% O), 996 (53% O), 1003 (54% O), 1009 (54% O), 1010 (54% O), 1014 (53% O), 1016 (54% O), 1017 (54% O), 1043 (56% O), 1064 (54% O), 1065 (55% O), 1068 (54% O), 1087 (54% O). In a polar crystal these are the transverse frequencies.", "The lowest frequency is too near zero to tell whether the crystal would distort, since for such a vibration a real one under 29 cm⁻¹ can't be told from an imaginary one.", "By site, the lowest vibration's kinetic energy is 45% O2, 24% O3, 12% K1 and 10% K2.", "With an imaginary vibration, no element's frequency in step with its copies is given, nor the root mean square of all."], "on_the_method": {"caveats": ["The lowest frequency is too near zero to tell whether the crystal would distort, since for such a vibration a real one under 29 cm⁻¹ can't be told from an imaginary one."]}}, "run_times": {"this_calculation": ["Our DFT code, BLYP DFPT Γ-point phonons with their ground state (28 atoms, 24 k-points): 2.4 min on 16 vCPUs (AMD EPYC)."]}}